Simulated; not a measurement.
{"title": "Later ligand exchange, on α-cristobalite SiO₂(101) with 4.9 single silanols per nm²: first SiH₂(NEt₂)₂ binds at O–H and loses NEt₂ as HNEt₂; and in this step the grafted group loses NEt₂ as HNEt₂ to another O–H", "sort": "later ligand exchange", "process": "Steps of this sort occur in a precursor's half-cycle of atomic layer deposition. These molecules and this surface are one of many combinations that were calculated for comparison, and need not be a working process.", "equation": "O–H* + O–SiH₂(NEt₂)* → (O)₂SiH₂* + HNEt₂", "notation": "A star marks what is bound to the surface. The atoms before a grafted atom count the surface's hydrogens that its ligands have taken, and it may be bonded to more. NEt₂ is diethylamido.", "surface": "α-cristobalite SiO₂(101) with 4.9 single silanols per nm², carrying the product of O–H* + SiH₂(NEt₂)₂ → O–SiH₂(NEt₂)* + HNEt₂. Its Si atom is bonded to one O of the face's own", "molecules": ["SiH₂(NEt₂)₂, bis(diethylamino)silane (BDEAS)", "HNEt₂, diethylamine"], "series": [{"series": "on several surfaces: first SiH₂(NEt₂)₂ binds at X–H and loses NEt₂ as HNEt₂; and in this step the grafted group loses NEt₂ as HNEt₂ to another X–H", "what_changes": "the surface", "here": "α-cristobalite SiO₂(101) with 4.9 single silanols per nm²"}, {"series": "on α-cristobalite SiO₂(101) with 4.9 single silanols per nm²: first SiH₂L₂ binds at O–H and loses L as HL; and in this step the grafted group loses L as HL to another O–H", "what_changes": "the ligand L", "here": "NEt₂"}, {"series": "on α-cristobalite SiO₂(101) with 4.9 single silanols per nm²: SiH₂(NEt₂)₂ loses one NEt₂ after another, the first as it arrives from the gas", "what_changes": "the number of ligands already lost", "here": 1}], "method": {"slab": "The slab was cut from the bulk crystal, with two sheets of tetrahedra. Its lowest layers are held at the bulk's places, and their cut bonds are capped with H. Its top was annealed with the learned potential PET-MAD-S 1.6, and r²SCAN+rVV10 then chose among several forms. The cell has r²SCAN+rVV10's own lattice constants. For this record DFT relaxed all but the 40 held atoms of the slab's 129 (Si₃₃C₄H₂₇NO₆₄), in a periodic cell of 12.86 by 12.86 Å at 99° (1.63 nm²) that is 25 Å high. Any DFT that went into making the slab beforehand, as for its lattice constants, was done in our DFT code, another plane-wave PAW code.", "dft": "Plane-wave PAW DFT in VASP 6.6.1, with a cutoff of 500 eV, the Γ point alone, Gaussian smearing of 0.01 eV and a dipole correction. Each gas is one molecule in a box, at the same cutoff. The PAW datasets are VASP's C_GW_new, H_GW, N_GW_new, O_GW_new and Si, whose projectors are applied in real space on slabs. Structures were converged on r²SCAN+rVV10's own forces, to 0.03 eV/Å unless a doubt says otherwise, by our optimiser, in which a learned potential only chooses the next point. Each energy is then a single point from a fresh start, with its total moment held at a whole number. Where a closed shell on a slab had orbitals that polarise easily, or a narrow gap, a start with opposed moments was tried too, and a triplet if that won, if the gap was narrow or, in r²SCAN+rVV10, if one atom had filled and empty levels close together. A molecule with a small gap was tried at other total moments. Other methods began from r²SCAN+rVV10's moments, and on a slab kept an open shell's total. The lowest state is given, and that search can miss a lower one. The values in HSE06-D3(BJ), rev-vdW-DF2 and RPBE are such single points on r²SCAN+rVV10's structures, and not those methods' own minima or saddles. RPBE has no dispersion term, so can put a state that dispersion binds, as it does a large adsorbed molecule, far too high. Short launches in RPBE start each run, seed its spins, and print the charges of r²SCAN+rVV10's orbitals, which they then hold still. Their energies and forces, of which VASP can warn, aren't used.", "search": "Paths were searched with the potential PET-MAD (PET-MAD-S 1.6, learned from r²SCAN without spin), with D3(BJ) added. From 5 choices of reacting atoms it relaxed 268 poses with the bonds half made, tried to climb from 33 of them to saddles, and drove the bonds from 20 other starts, and found 43 paths, repeats included. The choices were of these sorts: at an OH bonded to one Si, with that group's own hydrogen; at an OH bonded to one Si, whose proton is passed on by an OH bonded to one Si. A second learned potential made 166 further searches for saddles. The path that is given began as the second potential's proposal. 9 of the lowest paths were then tried in DFT. The record gives one that runs downhill from the gas if there is one, and otherwise the lowest, preferring those without side reactions. Each saddle has a negative curvature in DFT, and was followed down on both sides. A lower path, or another reaction altogether, may exist.", "clusters": "A value “on a cluster” is the slab's in HSE06-D3(BJ), plus the named method's less HSE06-D3(BJ)'s on C4H17NO2Si2, which is cut from each structure around the reacting atoms, with H on its 4 cut bonds. A gas is its own cluster. Those runs are PySCF's, all-electron and scalar-relativistic (X2C), with density fitting and no counterpoise correction. The functionals are in x2c-TZVPPall with added diffuse functions, and the VV10 and rVV10 terms are evaluated on densities that were converged without them. CCSD(T) is on restricted Hartree–Fock orbitals in x2c-TZVPPall, with a frozen core, and without the empty natural orbitals that MP2 and HSE06 hardly fill. MP2 adds those orbitals and the step to x2c-QZVPPall with diffuse functions, without extrapolating. Whatever the cluster leaves out, such as most of a molecule's binding by dispersion, stays the hybrid's. As a test of the cut, the change from r²SCAN+rVV10 to HSE06-D3(BJ) in the barrier differs by 0.00 eV between cluster and slab, or 0% of that value. In six other cases, ωB97M-V's values on a cluster lay a mean 0.07 eV (6%) from its values on the whole slab in our DFT code, mostly binding more, and 0.19 eV (25%) for one adsorption.", "zero_point_terms": "They are harmonic, from the vibrations of 14 atoms at and around the reacting bonds, with all the others held. Each is for r²SCAN+rVV10's own states, and needn't suit a method whose value is between others. None is given for a value whose free molecule isn't wholly among those atoms. DFT's are from central differences of 0.03 Å, which soften the turning of an X–H, so that a free H₂'s or HF's reads up to about 200i cm⁻¹. "}, "known_errors": ["This sort of step missed our check against measurements. Against 4 measured apparent activation energies, of silanes with silica's OH and of water with Al–CH₃, with zero-point terms added, r²SCAN+rVV10 was off by 0.27 eV on average (31% of their mean size), and too low in 2. On the same structures the error was 0.26 eV (30%) in HSE06-D3(BJ), 0.28 eV (33%) in rev-vdW-DF2, 0.48 eV (56%) in RPBE. Of 5 differences over 0.3 eV between those cases, r²SCAN+rVV10 had the right sign in 3, and was off by 0.45 eV (55%) on average. One reference was measured in supercritical CO₂, and one is our slope through two measured rates. No barrier of a metal precursor, or on a nitride, was checked. As a rough test of energies, one molecule's ligand exchanges in r²SCAN+rVV10 released this share of a whole cycle's measured heat, which includes the film's condensation: 72% for Al₂O₃. These checks, and any counts of repeated searches, are from calculations in our DFT code, another code. On our DFT code's structures for 81 cases, VASP's barriers and energies differed from that code's by a mean 0.016 eV in r²SCAN+rVV10 (1.4% of their mean size), by 0.009 eV or less in HSE06-D3(BJ) and RPBE (under 1%), and by 0.031 eV in rev-vdW-DF2 (3%). In the 38 quickest of 64 cases that were repeated whole, r²SCAN+rVV10's values differed by a median 0.013 eV (1%). But three of those searches ended with another path or site, and had values up to fourfold, or 1.5 eV, apart.", "In 97 random steps of this kind, searched with one potential, a second search with twice the tries found a path more than 0.1 eV lower, or one with no barrier, in 16, where barriers averaged 0.9 eV. Three slower ones hadn't ended, and neither search can find a mechanism that wasn't among its routes.", "In our DFT code, a finer k-mesh moved barriers and reaction energies by under 0.01 eV on average (under 1%), and by 0.17 eV at most.", "Energies are electronic ones, extrapolated to no smearing, with no zero-point, thermal or entropy terms and no spin–orbit coupling. They hold for this slab and coverage, and the slab's size wasn't varied for this case."], "reacting_bonds": {"site_and_mechanism": "at an OH bonded to one Si, with that group's own hydrogen", "bonds_to_form": ["H102–N117", "Si112–O98"], "bonds_to_break": ["O98–H102"], "bonds_free_to_break_or_stay": ["Si112–N117"]}, "outcome": "Two saddles were found on the path.", "values": [{"quantity": "barrier", "definition": "The energy of saddle 1 less that of the surface before the step. It's the path's largest rise from a minimum to a later saddle. The path itself starts 0.03 eV above the latter, and no barrier between those two was calculated.", "eV": {"r²SCAN+rVV10": 0.63, "CCSD(T) on a cluster": 0.65, "HSE06-D3(BJ)": 0.69, "rev-vdW-DF2": 0.58, "RPBE": 0.91, "ωB97M-V on a cluster": 0.6}, "agreement": "The slab's 3 methods with dispersion span 0.11 eV, or 17% of r²SCAN+rVV10's value.", "zero_point_term_to_add_eV": {"r²SCAN+rVV10": 0.07}}, {"quantity": "reverse barrier", "definition": "The energy of saddle 1 less that of intermediate 1. It's the largest such rise on the way back from the path's end. In RPBE, another of the path's saddles or minima gives a larger value, which is the one given.", "eV": {"r²SCAN+rVV10": 0.92, "CCSD(T) on a cluster": 0.97, "HSE06-D3(BJ)": 0.93, "rev-vdW-DF2": 0.8, "RPBE": 0.97, "ωB97M-V on a cluster": 0.92}, "agreement": "The slab's 3 methods with dispersion span 0.13 eV, or 14% of r²SCAN+rVV10's value.", "zero_point_term_to_add_eV": {"r²SCAN+rVV10": -0.03}}, {"quantity": "reaction energy", "definition": "The energy of the products apart less that of the surface before the step. It's negative where the step releases energy. The surface after was relaxed from this path's end, and may not be in its lowest form.", "eV": {"r²SCAN+rVV10": 0.27, "CCSD(T) on a cluster": 0.2, "HSE06-D3(BJ)": 0.28, "rev-vdW-DF2": 0.27, "RPBE": -0.48, "ωB97M-V on a cluster": 0.23}, "agreement": "The slab's 3 methods with dispersion agree on the sign, and span 0.01 eV, or 4% of r²SCAN+rVV10's value. RPBE, without dispersion, has the opposite sign to r²SCAN+rVV10."}, {"quantity": "reaction energy before anything leaves", "definition": "The energy of the path's end less that of the surface before the step.", "eV": {"r²SCAN+rVV10": -0.01, "CCSD(T) on a cluster": -0.07, "HSE06-D3(BJ)": -0.01, "rev-vdW-DF2": 0.04, "RPBE": -0.05, "ωB97M-V on a cluster": -0.05}, "agreement": "The slab's 3 methods with dispersion lie on both sides of zero, and span 0.05 eV.", "zero_point_term_to_add_eV": {"r²SCAN+rVV10": 0.04}}, {"quantity": "desorption energy of what leaves", "definition": "The energy of the products apart less that of the path's end. It includes the surface's relaxation afterwards, and no barrier to it was searched for.", "eV": {"r²SCAN+rVV10": 0.28, "CCSD(T) on a cluster": 0.27, "HSE06-D3(BJ)": 0.29, "rev-vdW-DF2": 0.24, "RPBE": -0.42, "ωB97M-V on a cluster": 0.28}, "agreement": "The slab's 3 methods with dispersion agree on the sign, and span 0.05 eV, or 18% of r²SCAN+rVV10's value. RPBE, without dispersion, has the opposite sign to r²SCAN+rVV10."}], "notes": ["A separate search over sites and conformers found no product of this equation alone that lies more than 0.05 eV below this path's.", "No rate is given, since the barrier or the vibrations that were calculated don't support one.", "HSE06-D3(BJ)'s exact exchange is on VASP's coarser grid (PRECFOCK = Fast). "], "states": {"about": "All of these are r²SCAN+rVV10's, unless a key names another method. An atom's number is its place in the cell, and a bonded neighbour is any atom within about 1.3 times the sum of the covalent radii, which at a saddle can be a mere contact. Energies count from the surface before the step, with any arriving gas far away. An imaginary wavenumber is from DFT's curvature along a direction that the optimiser's model gave, so its size is roughly a lower limit. Stiff vibrations are the harmonic ones above 1300 cm⁻¹, of the atoms around the reacting bonds alone. A slab's gap and edges are those of the whole thin slab at its k-points, surface states and underside included, so they aren't the material's own. Where a molecule has no bound empty level, its LUMO is a state of its box. The dipole is the whole cell's, and is positive where its positive end is on top. Bader's charges are from VASP's smooth valence density, in basins that critic2 found, and in tests lay up to 0.23 e from those of our DFT code (about 6% of Si's, and 10% of H's). ", "in_order": [{"state": "the surface before the step", "is": "a minimum", "energy_eV": 0.0, "lengths_Å": {"H102–N117": 1.65, "Si112–O98": 3.58, "O98–H102": 1.02, "Si112–N117": 1.75}, "bonded_neighbours_Å": {"O98": "H102 1.02, Si74 1.62", "H102": "O98 1.02", "Si112": "H114 1.48, H113 1.48, O105 1.63, N117 1.75", "N117": "C118 1.48, C116 1.49, Si112 1.75"}, "bader_charges_e": {"O98": -1.51, "H102": 0.65, "Si112": 2.9, "N117": -1.51}, "gap_eV": {"r²SCAN+rVV10": 5.18, "HSE06-D3(BJ)": 6.03}, "band_edges_from_the_vacuum_eV": {"r²SCAN+rVV10": {"highest_filled": -6.23, "lowest_empty": -1.05}, "HSE06-D3(BJ)": {"highest_filled": -6.9, "lowest_empty": -0.88}}, "dipole_e_Å": 0.39}, {"state": "the path's start", "is": "a minimum", "energy_eV": 0.03, "lengths_Å": {"H102–N117": 1.65, "Si112–O98": 3.47, "O98–H102": 1.02, "Si112–N117": 1.75}}, {"state": "saddle 1", "is": "a saddle", "energy_eV": 0.63, "lengths_Å": {"H102–N117": 1.03, "Si112–O98": 2.52, "O98–H102": 2.2, "Si112–N117": 1.86}, "angles_deg": {"O98–H102–N117": 102, "Si112–N117–H102": 105, "H102–O98–Si112": 59, "N117–Si112–O98": 71}, "bonded_neighbours_Å": {"O98": "Si74 1.58", "H102": "N117 1.03", "Si112": "H114 1.46, H113 1.49, O105 1.62, N117 1.86", "N117": "H102 1.03, C116 1.50, C118 1.52, Si112 1.86"}, "bader_charges_e": {"O98": -1.55, "H102": 0.52, "Si112": 2.88, "N117": -1.39}, "gap_eV": {"r²SCAN+rVV10": 5.53, "HSE06-D3(BJ)": 6.46}, "dipole_e_Å": 0.71}, {"state": "intermediate 1", "is": "a minimum", "energy_eV": -0.29, "lengths_Å": {"H102–N117": 1.02, "Si112–O98": 1.68, "O98–H102": 2.78, "Si112–N117": 2.06}, "bonded_neighbours_Å": {"O98": "Si74 1.61, Si112 1.68", "H102": "N117 1.02", "Si112": "H113 1.49, H114 1.53, O98 1.68, O105 1.68, N117 2.06", "N117": "H102 1.02, C116 1.49, C118 1.49, Si112 2.06"}, "bader_charges_e": {"O98": -1.63, "H102": 0.47, "Si112": 3.0, "N117": -1.27}, "gap_eV": {"r²SCAN+rVV10": 5.27, "HSE06-D3(BJ)": 6.04}, "dipole_e_Å": 0.35}, {"state": "saddle 2", "is": "a saddle", "energy_eV": 0.06, "lengths_Å": {"H102–N117": 1.01, "Si112–O98": 1.64, "O98–H102": 3.66, "Si112–N117": 3.25}, "angles_deg": {"O98–H102–N117": 68, "Si112–N117–H102": 104, "H102–O98–Si112": 76, "N117–Si112–O98": 81}, "bonded_neighbours_Å": {"O98": "Si74 1.62, Si112 1.64", "H102": "N117 1.01", "Si112": "H113 1.46, H114 1.49, O98 1.64, O105 1.65", "N117": "H102 1.01, C116 1.46, C118 1.46"}, "bader_charges_e": {"O98": -1.64, "H102": 0.44, "Si112": 2.96, "N117": -1.19}, "gap_eV": {"r²SCAN+rVV10": 3.68, "HSE06-D3(BJ)": 4.6}, "dipole_e_Å": 0.04}, {"state": "the path's end", "is": "a minimum", "energy_eV": -0.01, "lengths_Å": {"H102–N117": 1.01, "Si112–O98": 1.64, "O98–H102": 4.28, "Si112–N117": 4.18}, "bonded_neighbours_Å": {"O98": "Si74 1.62, Si112 1.64", "H102": "N117 1.01", "Si112": "H113 1.47, H114 1.49, O98 1.64, O105 1.64", "N117": "H102 1.01, C116 1.46, C118 1.46"}, "bader_charges_e": {"O98": -1.64, "H102": 0.42, "Si112": 2.94, "N117": -1.17}, "gap_eV": {"r²SCAN+rVV10": 3.55, "HSE06-D3(BJ)": 4.5}, "dipole_e_Å": 0.04}, {"state": "the surface after the step", "is": "a minimum", "lengths_Å": {"Si112–O98": 1.64}, "stiff_vibrations_per_cm": [2184, 2288], "bonded_neighbours_Å": {"O98": "Si74 1.62, Si112 1.64", "Si112": "H113 1.47, H114 1.49, O98 1.64, O105 1.64"}, "bader_charges_e": {"O98": -1.64, "Si112": 2.95}, "gap_eV": {"r²SCAN+rVV10": 6.56, "HSE06-D3(BJ)": 7.49}, "band_edges_from_the_vacuum_eV": {"r²SCAN+rVV10": {"highest_filled": -8.03, "lowest_empty": -1.47}, "HSE06-D3(BJ)": {"highest_filled": -8.78, "lowest_empty": -1.29}}, "dipole_e_Å": -0.01}, {"state": "the leaving gas", "is": "a molecule of C₄H₁₁N", "lengths_Å": {"H102–N117": 1.02}, "bonded_neighbours_Å": {"H102": "N117 1.02", "N117": "H102 1.02, C118 1.46, C116 1.46"}, "bader_charges_e": {"H102": 0.4, "N117": -1.16}, "homo_lumo_gap_eV": {"r²SCAN+rVV10": 5.1, "HSE06-D3(BJ)": 5.56}}]}, "structures": {"about": "Positions in Å of the reacting groups and the atoms that hold them, with the vacuum along +z. The slab is periodic in its plane, so two bonded atoms may be printed a cell apart. The minima and saddles are r²SCAN+rVV10's.", "the path's start": "Si74 1.18 10.67 12.37; O98 1.26 11.52 13.74; H102 1.80 11.25 14.57; O105 4.83 11.65 14.24; Si112 4.11 12.02 15.66; H113 5.10 11.83 16.74; H114 3.60 13.41 15.65; C115 1.77 8.67 15.82; C116 3.02 9.54 15.83; N117 2.73 10.99 15.91; C118 2.00 11.39 17.14; C119 0.53 11.72 16.89; H120 1.10 8.95 15.00; H121 1.21 8.73 16.76; H122 2.06 7.63 15.67; H123 3.66 9.24 16.67; H124 3.59 9.37 14.92; H125 2.10 10.59 17.88; H126 2.48 12.27 17.59; H127 0.43 12.58 16.23; H128 0.01 10.88 16.43; H129 0.03 11.96 17.84", "saddle 1": "Si74 1.25 10.80 12.40; O98 1.53 11.63 13.71; H102 2.37 9.80 14.59; O105 4.57 11.66 14.19; Si112 3.44 11.74 15.36; H113 4.22 11.66 16.63; H114 2.60 12.93 15.46; C115 2.99 7.66 16.12; C116 3.51 9.08 16.18; N117 2.59 10.09 15.55; C118 1.27 10.24 16.28; C119 0.16 9.41 15.68; H120 2.72 7.38 15.10; H121 2.12 7.51 16.76; H122 3.78 6.99 16.45; H123 3.68 9.41 17.20; H124 4.45 9.15 15.63; H125 1.47 9.97 17.32; H126 0.99 11.29 16.24; H127 -0.08 9.75 14.67; H128 0.40 8.34 15.63; H129 -0.74 9.52 16.29", "saddle 2": "Si74 1.28 10.71 12.44; O98 1.73 11.26 13.89; H102 3.48 8.20 14.88; O105 4.45 11.68 14.13; Si112 2.96 11.81 14.83; H113 2.96 11.22 16.16; H114 2.71 13.27 14.98; C115 4.70 7.63 17.33; C116 4.05 8.87 16.70; N117 3.04 8.67 15.67; C118 1.82 7.97 16.07; C119 1.88 6.44 16.02; H120 5.09 6.96 16.55; H121 3.99 7.07 17.94; H122 5.53 7.93 17.97; H123 3.60 9.48 17.49; H124 4.84 9.49 16.25; H125 1.55 8.30 17.07; H126 1.01 8.30 15.41; H127 2.17 6.11 15.02; H128 2.59 6.03 16.73; H129 0.89 6.02 16.22", "the path's end": "Si74 1.30 10.69 12.39; O98 1.78 11.26 13.83; H102 3.15 7.37 15.00; O105 4.50 11.66 14.12; Si112 3.02 11.59 14.84; H113 3.09 10.59 15.91; H114 2.72 12.95 15.38; C115 4.72 6.65 17.21; C116 3.79 7.81 16.87; N117 2.74 7.55 15.90; C118 1.79 6.50 16.26; C119 2.12 5.12 15.70; H120 5.19 6.25 16.31; H121 4.19 5.84 17.71; H122 5.52 6.98 17.89; H123 3.32 8.18 17.79; H124 4.39 8.64 16.47; H125 1.72 6.46 17.35; H126 0.79 6.79 15.90; H127 2.15 5.16 14.60; H128 3.09 4.76 16.03; H129 1.38 4.37 16.00"}, "run_times": ["search for the lowest product with the learned potential PET-MAD and D3(BJ), 2 runs (129 to 145 atoms): 590 to 1,107 s each on 16 vCPUs (AMD EPYC).", "first guesses at the step's saddles with the learned potential PET-MAD and D3(BJ), 2 runs (129 to 145 atoms): 550 to 713 s each on 16 vCPUs (AMD EPYC).", "relaxations with a learned potential, and not DFT, 2 runs (113 to 129 atoms): 19 to 60 s each on one shared H100.", "checks of the proposed structures with the learned potential PET-MAD and D3(BJ), 3 runs (129 to 145 atoms): 115 to 251 s each on 8 vCPUs (AMD EPYC).", "search for the step's paths with the learned potential PET-MAD and D3(BJ) (129 atoms): 3,866 s on 16 vCPUs (AMD EPYC).", "searches for saddles and their ends with a learned potential, and not DFT, 3 runs (129 atoms): 38 to 89 s each on one shared H100.", "single points of a molecule or a capped cluster in HSE06-D3(BJ), ωB97M-V, r²SCAN+rVV10, in a triple-zeta basis, in PySCF, 7 runs (10 to 26 atoms): 49 to 235 s each on 8 vCPUs (Intel Xeon).", "CCSD(T) of a molecule or a capped cluster in a triple-zeta basis, with MP2 in a quadruple-zeta one, in PySCF, 5 runs (26 atoms): 770 to 1,002 s each on 16 vCPUs (AMD EPYC, Intel Xeon).", "CCSD(T) of a molecule or a capped cluster in a triple-zeta basis, with MP2 in a quadruple-zeta one, in PySCF, 2 runs (10 to 16 atoms): 34 to 85 s each on 8 vCPUs (Intel Xeon)."]}